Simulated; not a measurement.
{"formula": "C7H3O2N2Cl", "space_group": "P-1", "property": "effective masses", "method": {"name": "r²SCAN+rVV10 without spin–orbit coupling or phonons, as the bare bands' conductivity masses, averaged over each edge's carriers at 300 K", "program": "The DFT code and BoltzTraP2 26.3.1"}, "notes": ["A carrier's mass is the harmonic mean over directions.", "The distance to the next band is the least at one k-point, among the states within 0.1 eV of the edge.", "A density-of-states mass gives the effective density of states at 300 K, and can lie under the conductivity mass where a band isn't parabolic.", "Values are capped at 50 mₑ. A heavier mass is only rough, and the interpolation's noise can make it far too light.", "Coordinates of k are in the reciprocal axes of the conventional cell.", "The remaining notes are on the crystal's structure and ground state.", "In a crystal of molecules, the gap in r²SCAN+rVV10 was typically 35 to 45% narrower than by G₀W₀ in our tests."], "caution": "The crystal's structure or ground state is in some doubt; see the notes after the results.", "structure": {"cell": {"a": 7.014, "b": 7.664, "c": 7.437, "alpha": 110.58, "beta": 91.28, "gamma": 105.16}, "sites": [["C", "2i", 0.0556, 0.1775, 0.2895], ["C", "2i", 0.1009, 0.8764, 0.2851], ["C", "2i", 0.095, 0.218, 0.7971], ["C", "2i", 0.1384, 0.9143, 0.7987], ["C", "2i", 0.1779, 0.0756, 0.3313], ["C", "2i", 0.2147, 0.1135, 0.8396], ["C", "2i", 0.4147, 0.2109, 0.9286], ["H", "2i", 0.1952, 0.7943, 0.3112], ["H", "2i", 0.155, 0.3728, 0.8308], ["H", "2i", 0.2272, 0.8309, 0.8328], ["O", "2i", 0.0944, 0.4494, 0.2143], ["O", "2i", 0.2065, 0.4887, 0.5044], ["N", "2i", 0.1259, 0.3878, 0.3394], ["N", "2i", 0.4235, 0.7098, 0.9969], ["Cl", "2i", 0.423, 0.1888, 0.4253]], "relaxed_in": "r²SCAN+rVV10", "starting_structure": "a measured one from the Crystallography Open Database"}, "values": {"electron_mass_mₑ": 16, "electron_masses_by_direction_mₑ": {"at 4° from [011]": 7.5, "at 13° from [11−1]": 21, "at 15° from [101]": "over 50"}, "electron_density_of_states_mass_mₑ": 14, "effective_density_of_conduction_states_at_300_K_per_cm3": 1.3e+21, "conduction_bottom_at": "Γ", "distance_to_the_next_conduction_band_eV": 0.0, "hole_mass_mₑ": 3.6, "hole_masses_by_direction_mₑ": {"at 21° from [10−1]": 2.1, "at 18° from [101]": 3.0, "at 2° from the normal to the ac plane": "over 50"}, "hole_density_of_states_mass_mₑ": 5.1, "effective_density_of_valence_states_at_300_K_per_cm3": 2.9e+20, "valence_top_at": "zone-boundary point k = (0, 0, 0.5)", "distance_to_the_next_valence_band_eV": 0.3}, "ground_state": {"method": "r²SCAN+rVV10", "program": "dft", "energy_above_hull_meV_per_atom": 528, "magnetic_order": "none"}, "notes_on_the_results": {"notes": ["Electrons, whose edge lies at Γ: 7.49 mₑ at 4° from [011], 21.2 at 13° from [11−1] and 83 at 15° from [101], with a harmonic mean of 15.6. Their density-of-states mass, with all bands and valleys, is 14.0 mₑ. At the edge's own wavevector, the next band lies 0.18 eV higher. Among the states within 0.1 eV of the edge, that vertical distance falls to zero.", "Holes, whose edge lies at the zone-boundary point k = (0, 0, 0.5): 2.09 mₑ at 21° from [10−1], 2.95 at 18° from [101] and 90 at 2° from the normal to the ac plane, with a harmonic mean of 3.62. Their density-of-states mass, with all bands and valleys, is 5.09 mₑ. At the edge's own wavevector, the next band lies 0.45 eV lower. Among the states within 0.1 eV of the edge, that vertical distance falls to about 0.30 eV.", "The remaining notes are on the crystal's structure and ground state.", "The crystal's relaxation moved far from the starting structure.", "Its volume ends 7% smaller than in the measured structure from which it began. The calculation leaves out thermal and zero-point expansion."], "on_the_method": {"known_error": "We have no test on crystals of molecules or on bands as narrow as its electrons' and holes', whose masses depend strongly on the functional, and whose real carriers often hop as small polarons."}}, "run_times": {"this_property": ["r²SCAN+rVV10 single point with band energies, 5 runs (30 atoms, 36 k-points): from 5 s (bands at 1 k-point) to 38 s (bands at 320 k-points) on 16 vCPUs, summing to 90 s.", "BoltzTraP2, band interpolation and Boltzmann transport (30 atoms, 5 bands, 329 irreducible k-points): 3 s on 4 vCPUs (AMD EPYC).", "Together these used 24 vCPU-minutes."]}}